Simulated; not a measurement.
{"formula": "Tl2Fe3S4", "space_group": "Ibam", "property": "a calculation that gave no result", "of": {"calculation": "the infrared spectrum"}, "method": {"name": "the infrared spectrum, for the crystal as relaxed in r²SCAN", "program": "dft"}, "notes": ["The remaining notes are on the crystal's structure and ground state.", "r²SCAN's large moments can open a gap in a chalcogenide or pnictide of Fe, Co or Ni that is really a metal, as FeSe is, though a real gap may also be over twice as wide.", "r²SCAN can choose the wrong magnetic order, or give one to a crystal that really has none."], "caution": "The crystal's structure or ground state is in some doubt; see the notes after the results.", "structure": {"cell": {"a": 5.397, "b": 10.543, "c": 13.666}, "sites": [["Tl", "8j", 0.237, 0.3759, 0], ["Fe", "4a", 0, 0, 0.25], ["Fe", "8g", 0, 0.2584, 0.25], ["S", "16k", 0.2389, 0.1285, 0.1487]], "relaxed_in": "r²SCAN", "starting_structure": "a measured one from the Crystallography Open Database"}, "ground_state": {"method": "r²SCAN", "program": "dft", "energy_above_hull_meV_per_atom": 0, "magnetic_order": "antiferromagnetic"}, "notes_on_the_results": {"notes": ["The script that sets up and analyses its runs stopped with an error, which tells nothing about the crystal or the program.", "Perturbation theory here doesn't take r²SCAN with spin. So this calculation moves atoms for the vibrations and the Born charges, and takes the electronic permittivity from HSE06, or failing that from PBEsol.", "The remaining notes are on the crystal's structure and ground state.", "In its magnetic order, a distortion strains the crystal by up to 0.4% and shifts atoms by up to 0.09 Å, which is averaged out in the structure that is given.", "The ground state's band edges weren't searched for again with spin–orbit coupling, so its gap with that may be too wide."]}, "run_times": {"this_calculation": ["r²SCAN single point with Berry-phase polarisation, 55 runs (36 atoms, 4×4×4 k-mesh, spin-polarised): 42 s to 3.2 min each on 16 vCPUs, summing to 98 min.", "r²SCAN finite-difference Γ-point phonons with their ground state (36 atoms, 60 k-points, spin-polarised): 61 min on 16 vCPUs (AMD EPYC).", "HSE06 single point (36 atoms, 12 k-points, spin-polarised): 1.9 min on 16 vCPUs (AMD EPYC).", "HSE06 DFPT permittivity and Born charges with their ground state, stopped by an error, 2 runs (36 atoms, 12 k-points, spin-polarised): 66 to 79 min each on 32 vCPUs (Intel Xeon).", "PBEsol+U single point, 2 runs (36 atoms, spin-polarised): 18 s (18 k-points) and 30 s (60 k-points) on 16 vCPUs (AMD EPYC).", "PBEsol+U single point with band energies, 3 runs (36 atoms, 60 k-points, spin-polarised): from 77 s (bands at 15 k-points) to 2.1 min (bands at 131 k-points) on 16 vCPUs, summing to 5.0 min.", "PBEsol+U DFPT permittivity and Born charges with their ground state (36 atoms, 60 k-points, 144-point k-mesh for the field's response in a reduced basis, spin-polarised): 4.5 h on 32 vCPUs (Intel Xeon).", "PBEsol+U DFPT permittivity and Born charges with their ground state, out of memory (36 atoms, 210 k-points, spin-polarised): 63 s on 32 vCPUs (Intel Xeon).", "Together these used 268 vCPU-hours."]}}